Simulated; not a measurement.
{"formula": "NiAgSb2", "space_group": "P-3m1", "property": "plasma frequency and Fermi velocity", "method": {"name": "r²SCAN", "program": "Our DFT code and BoltzTraP2 26.3.1", "known_error": "In our tests on 28 metals, its plasma frequencies missed the measured ones by 13% in the median and were mostly too high, most of all in the magnets Fe and FeSn, at 1.7 and 2.6 times the measured."}, "notes": ["BoltzTraP2 interpolated the bands from 724 irreducible k-points. The sums over the Fermi surface are at 300 K, without spin–orbit coupling. The plasma frequency is Drude's, unscreened. All electrons are taken to have one mean free path λ, which isn't calculated. Correlations that make electrons heavier are left out."], "structure": {"cell": {"a": 4.131, "c": 5.569}, "sites": [["Ni", "1a", 0, 0, 0], ["Ag", "1b", 0, 0, 0.5], ["Sb", "2d", "1/3", "2/3", 0.195]], "relaxed_in": "r²SCAN", "starting_structure": "a calculated one, made by putting other elements into a structure from the Materials Project or the Crystallography Open Database and relaxing it with the learned potential PET-OMat"}, "values": {"plasma_frequency_eV": 5.47, "rms_fermi_velocity_1e5_m_per_s": 8.44, "resistivity_times_mean_free_path_1e-16_ohm_m2": 14.4, "lowest_plasma_frequency_eV": 4.13, "highest_plasma_frequency_eV": 6.03, "resistivity_times_mean_free_path_along_best_axis_1e-16_ohm_m2": 12.1, "resistivity_times_mean_free_path_along_worst_axis_1e-16_ohm_m2": 23.5}, "ground_state": {"method": "r²SCAN", "program": "our DFT code", "energy_above_hull_meV_per_atom": 42, "magnetic_order": "none"}, "repeats": [{"of": "a sum over the Fermi surface", "report": ["Fermi surface at 300 K, on the structure that our DFT code relaxed, by BoltzTraP2 on VASP's bands in r²SCAN without spin–orbit coupling.", "The plasma frequency is 6.02 eV in the ab plane and 4.13 along c, with a root mean square of 5.46. The root-mean-square velocity is 8.43 × 10⁵ m/s. On its own k-mesh and at 300 K, this sum has 0.33 states per eV and atom at the Fermi level.", "With one mean free path for all electrons, the resistivity times that path is 12.1 × 10⁻¹⁶ Ω m² in the ab plane and 23.5 along c, with a harmonic mean of 14.4.", "Each run chooses its own uniform k-mesh, which here has 7,776 points, so part of any difference from another run may be the mesh's."], "run_times": {"this_calculation": ["BoltzTraP2, band interpolation and Boltzmann transport, 3 runs (4 atoms, 5 bands): from 10 s (101 irreducible k-points) to 13 s (724 irreducible k-points) on 4 vCPUs (Intel Xeon), summing to 35 s."]}}], "notes_on_the_results": {"notes": ["The plasma frequency is 6.03 eV in the ab plane and 4.13 along c, with a root mean square of 5.47. On their own k-mesh, these sums have 0.33 states per eV and atom at the Fermi level.", "The resistivity times λ is 12.1 × 10⁻¹⁶ Ω m² in the ab plane and 23.5 along c, with a harmonic mean of 14.4."]}, "run_times": {"this_property": ["Our DFT code, r²SCAN single point with band energies, 4 runs (4 atoms, 700 k-points): from 9 s (bands at 101 k-points) to 13 s (bands at 320 k-points) on 4 vCPUs (AMD EPYC), summing to 44 s.", "Our DFT code, r²SCAN single point with band energies (4 atoms, 700 k-points, bands at 724 k-points): 8 s on 16 vCPUs (AMD EPYC).", "BoltzTraP2, band interpolation and Boltzmann transport, 3 runs (4 atoms, 5 bands): from 10 s (290 irreducible k-points) to 13 s (724 irreducible k-points) on 4 vCPUs (Intel Xeon), summing to 34 s.", "Together these used 7.3 vCPU-minutes."]}}